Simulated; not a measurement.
{"fragment": "C", "formula": "C", "covered_by": "C*, 4 in the cell, or 4.0 a nm²", "face": "Rh(111)", "about": "Part of a network of reactions for the thermal atomic layer deposition of Rh on itself. The slab was cut from the crystal at rev-vdW-DF2's lattice (a = 3.811 Å), and is 6.6 Å thick, with its lowest 50% of atoms held. In rev-vdW-DF2's tests of this slab with Cl, CO and an adatom, a finer k-mesh than the energies' moved an energy of adsorption by up to 0.01 eV (0.6%), a wider cell (where the site was the same) by 0.04 eV (2.1%), and more held layers by 0.06 eV (3.0%), where the percentages are of those energies' mean size. The clean slab has no moment in rev-vdW-DF2, but r²SCAN+rVV10 has a magnetic state that is 3 meV an atom lower, which isn't used.", "method": "Plane-wave PAW DFT in our DFT code. rev-vdW-DF2 made the structures and vibrations, from starts that learned potentials proposed, and r²SCAN+rVV10, optB88-vdW and RPBE are single points on those structures. optB88-vdW is close kin to rev-vdW-DF2, so their agreement shows little. RPBE has no dispersion, so it binds large fragments too weakly, to the slab and to each other. A star marks what is adsorbed. Energies are electronic, with no zero-point energy unless they say so. PET-MAD ran with D3 dispersion. The slab is Rh64, with its lowest 32 atoms held, in a cell of 1.01 nm² by 20 Å, with a dipole correction. Its k-mesh is 2×2 shifted for structures and 3×3 shifted for energies, which are extrapolated from a Gaussian smearing of 0.2 eV. Each energy had a search for lower electronic states. rev-vdW-DF2's also tested for a magnet, and the other methods have spin only where it found one. In a bond or a structure the slab's atoms are marked (s) and the layer's (l), and z is from the slab's highest atom under the layer alone. Atoms count as bonded within 1.22 times the sum of their covalent radii plus 0.1 Å, and hollows of different stacking aren't told apart. Wavenumbers are with the slab held still, so by the reduced mass the stretch of a bond to one of its atoms is too low, by up to about half where that atom is much the lighter. The layer is held still too, so the stretch of a heavy atom's bond to one of its light atoms can be several times too low. The layer's copies are spectators, and whatever the equation names is added to them. Every structure has that same count, which stay whole on the slab but are arranged anew, and its energy is taken against the layer alone, as its own search arranged it, which needn't be the lowest way. What is added can squeeze the spectators into the rest of a small cell, which can cost more than on a wide face at this coverage. Only a metal atom that is added, bare or in a complex, may bond to spectators, and not if one of its ligands is their like. Any other bond to one counts as another species, and so as another step. Whether such a layer would form, or last at a process's temperature, isn't tested here.", "the_layer_alone_in_rev-vdW-DF2": {"copies_by_their_bonds": {"C to 3 Rh": 4}}, "known_errors": ["Against 9 binding energies of H, O and small molecules on Ru, Rh and Ir, derived from measurements, the mean absolute error was 0.33 eV (29% of the mean size) in rev-vdW-DF2, 0.49 (43%) in r²SCAN+rVV10, 0.33 (29%) in optB88-vdW and 0.29 (25%) in RPBE. In rev-vdW-DF2, all of them were too strong. RPBE's error is mostly that of NH₃ and two alkanes, which it binds too weakly or not at all. In rev-vdW-DF2, 7 differences between them of over 0.2 eV (0.61 on average) were 25% off, and 100% had the right sign. So rev-vdW-DF2 missed our pass mark (0.2 eV and 25%, with differences under 50% off and 85% right in sign). Trends between faces are barely tested. No measured case had a halogen, a precursor or a large ligand, or was on Mo or a compound.", "That check is of clean faces. Among spectators only two values were checked, water's binding among O on Ru and CO's barrier to burning among O on Rh (with 0.44 of a layer, against the measured 0.5), and the mean absolute error was 0.18 eV (20% of the mean size) in rev-vdW-DF2, 0.33 (37%) in r²SCAN+rVV10, 0.18 (21%) in optB88-vdW and 0.27 (30%) in RPBE. These are too few for a pass.", "A lower arrangement may exist. A fragment that is no step's reactant has seldom had such a start.", "Of 161 random states and tops on covered faces, a search twice as long from another seed found one lower by over 0.1 eV for 29 (18%), by 1.12 eV at most, and only a higher one for 25. It found one for 1 of the 2 that had none.", "In 14 random cases with no spin in the narrower cells, VASP's r²SCAN+rVV10 gave the saddles' heights over their two ends within 0.008 eV of this program's on average (1.0% of their mean size), and 0.04 eV at worst."], "search": "The learned potential PET-MAD relaxed 56 starts, and then 32 changes to the lowest. Another learned potential relaxed the lowest again. DFT relaxed 4 of the proposed structures.", "reaction": "CH4(g) → C* + 2 H2(g)", "its_energy_eV": {"covered": {"rev-vdW-DF2": 2.04, "r²SCAN+rVV10": 2.12, "optB88-vdW": 2.08, "RPBE": 2.36, "range": "0.32 eV, 15% of their mean size (0.08 eV without RPBE)", "signs": "agree"}, "clean": {"rev-vdW-DF2": 1.39, "r²SCAN+rVV10": 1.4, "optB88-vdW": 1.47, "RPBE": 1.76}}, "rise_from_the_clean_face_eV": {"rev-vdW-DF2": 0.64, "r²SCAN+rVV10": 0.72, "optB88-vdW": 0.61, "RPBE": 0.6, "range": "0.12 eV, 19% of their mean size (0.11 eV without RPBE)", "signs": "agree"}, "in_rev-vdW-DF2": {"bonded": "C to 3 Rh", "bonded_on_the_clean_face": "C to 3 Rh", "bonds_to_the_slab_Å": {"C1–Rh(s)": [1.89, 1.89, 1.9]}, "bader_charge_e": -0.36, "work_function_eV": {"the_layer_alone": 5.79, "with_it": 5.88}, "wavenumbers_cm-1": "450 469 557", "to_the_nearest_spectators_Å": ["C1–C(l) 4.09", "C1–C(l) 4.12", "C1–C(l) 4.13"], "structure_Å": "C1 0.00 0.00 1.08; Rh(s) -0.05 -1.59 0.05; Rh(s) -1.37 0.82 0.05; Rh(s) 1.37 0.79 0.05; C(l) 2.80 -2.98 1.02; C(l) -4.05 -0.78 0.98; C(l) 1.34 3.90 1.01"}, "run_times": ["a search for a fragment's layers with the learned potential PET-MAD (78 atoms): 1,250 s on 16 vCPUs (AMD EPYC).", "anneals by molecular dynamics, and relaxations with a learned potential, and not DFT (68 atoms): 136 s on one shared H100.", "relaxations with a learned potential, and not DFT, 2 runs (68 to 69 atoms): 1 s each on one shared H100.", "rev-vdW-DF2 relaxation of a slab in our DFT code, 8 runs (68 to 69 atoms): 26 to 128 s each on 16 vCPUs (AMD EPYC, Intel Xeon).", "rev-vdW-DF2 single point on a slab in our DFT code, with a search for lower electronic states, 4 runs (68 to 69 atoms): 32 to 359 s each on 16 vCPUs (AMD EPYC, Intel Xeon).", "a search for a fragment's poses with the learned potential PET-MAD (65 atoms): 41 s on 16 vCPUs (AMD EPYC).", "a search for a fragment's poses among spectators with the learned potential PET-MAD (69 atoms): 139 s on 16 vCPUs (Intel Xeon).", "r²SCAN+rVV10 single point on a slab in our DFT code, with a search for lower electronic states, 2 runs (68 to 69 atoms): 130 to 206 s each on 16 vCPUs (AMD EPYC, Intel Xeon).", "optB88-vdW single point on a slab in our DFT code, with a search for lower electronic states, 2 runs (68 to 69 atoms): 72 to 84 s each on 16 vCPUs (AMD EPYC, Intel Xeon).", "RPBE single point on a slab in our DFT code, with a search for lower electronic states, 2 runs (68 to 69 atoms): 27 to 45 s each on 16 vCPUs (AMD EPYC).", "rev-vdW-DF2 force constants of an adsorbate by finite differences in our DFT code (69 atoms): 62 s on 16 vCPUs (AMD EPYC)."]}